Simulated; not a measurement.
{"material": "AlSb/Hg₀.₃₁₂₅Zn₀.₆₈₇₅Se₀.₁₂₅Te₀.₈₇₅ on InAs(110)", "family": "junctions between semiconductors of different families", "design": {"substrate": "InAs", "face": "110", "first": "AlSb", "second": "Hg0.3125Zn0.6875Se0.125Te0.875"}, "junction": "AlSb/Hg₀.₃₁₂₅Zn₀.₆₈₇₅Se₀.₁₂₅Te₀.₈₇₅ on InAs(110)", "substrate": "InAs", "face": "110", "method": "VASP. Each layer is strained to the substrate's lattice and relaxed in r²SCAN+rVV10. Its band edges are HSE06's, plus the shift that spin–orbit coupling gives the valence edge in r²SCAN. A superlattice of the two, relaxed in r²SCAN, lines them up. An alloy's conduction edge is the centre of its lowest unfolded valley. Its valence edge comes from the centre of its cell's three top levels, split again by the standard three-band formula, with its parents' calculated splitting under this strain and the cell's own strength of spin–orbit coupling.", "check_against_measurements": {"summary": "Against 14 measured junctions between families, the barrier for holes missed by 0.38 eV on average and by up to 0.75. Ten have germanium or its tin alloy as one side, six of them from one laboratory, and all ten steps came out too large in size. Only two join a III–V to a II–VI, and both came out about 0.2 eV too small. The other two, with silicon and copper chloride, came out 0.6 eV too small, and silicon-rich layers were left out of these rules after that was seen. Ten were measured on (001), where the offset depends on the interface's make-up, and all were calculated on (110). Barriers for electrons missed by 0.34 on average, their changes were no better than predicting none, and the gaps weren't scored.", "properties": {"barrier for holes": {"bar": "missed, with values 0.38 eV off on average against a bar of 0.34, though its error in a change is 0.17 where predicting no change has 0.49", "least_change_taken_as_resolved": "0.65 eV"}}, "failed": {"barrier for electrons": "an error in a change of 0.34 eV, against a bar of 0.17 and 0.33 for predicting no change"}}, "limits": "The atoms are at rest and the interfaces abrupt. Each layer is taken as coherent and uniform, whether or not it could be grown so. This method's gaps are mostly too small, by up to about 0.3 eV in cubic III–V compounds, 0.5 in cubic II–VI ones and 0.9 in ZnO, so it can close a narrow gap that is really open. Real interfaces between families mix and dope each other, which is left out. Against the centre of the top levels in cells of 256 atoms, in r²SCAN without spin–orbit coupling, an alloy's valence edge was mostly within 0.04 eV, but up to 0.12 too low in alloys of very unlike anions, whose highest, partly localised level lay up to 0.18 above it. The small cell also mixes the valleys, so the conduction edge can lie 0.3 eV above the cell's lowest level, and is then uncertain by about 0.1.", "definition": "A barrier is the step in energy that a carrier meets in passing from the first layer into the second, as the mean of the superlattice's two interfaces. For electrons it is the second layer's conduction edge less the first's, and for holes the first layer's valence edge less the second's.", "barriers_eV": {"HSE06": {"electrons": -0.559, "holes": 0.261}, "HSE06 with spin–orbit coupling": {"electrons": -0.559, "holes": 0.219}}, "alignment_as_calculated": "of type II, with electrons in the second layer and holes in the first, whose edges lie 0.80 eV apart, though its smaller barrier is near enough to zero for the method's error to change the type", "first_layer": {"material": "AlSb", "cell": "four atoms", "unstrained_a_by_Vegards_law_A": 6.165, "mean_strain_in_plane_percent": -1.28, "strain_along_growth_axis_percent": 0.83, "mean_tensile_stress_in_plane_GPa": -1.6, "mean_bond_lengths_A": {"Al–Sb": 2.654}, "band_gap_eV": {"HSE06": 1.551, "HSE06 with spin–orbit coupling": 1.362}, "HSE06_valleys_above_conduction_edge_eV": {"X": [0.13, 0.13, 0.0], "Δ": [0.12, 0.12, 0.01], "L": [0.44, 0.44, 0.24, 0.24], "Γ": [0.73]}, "r2SCAN_splitting_of_top_two_valence_bands_eV": 0.107, "structure_before_relaxing": {"cell_A": [[4.303, 0.0, 0.0], [0.0, 6.086, 0.0], [0.0, 0.0, 4.393]], "symbols": ["Al", "Sb", "Al", "Sb"], "positions_A": [[0.0, 0.0, 1.098], [0.0, 1.522, 3.295], [2.152, 3.043, 3.295], [2.152, 4.564, 1.098]]}, "structure_after_relaxing": {"cell_A": [[4.303, 0.0, 0.0], [0.0, 6.086, 0.0], [0.0, 0.0, 4.396]], "symbols": ["Al", "Sb", "Al", "Sb"], "positions_A": [[-0.0, 0.01, 1.099], [0.0, 1.511, 3.297], [2.152, 3.053, 3.297], [2.152, 4.554, 1.099]]}}, "second_layer": {"material": "Hg0.3125Zn0.6875Se0.125Te0.875", "cell": "one special quasirandom structure of 32 atoms", "unstrained_a_by_Vegards_law_A": 6.175, "mean_strain_in_plane_percent": -1.44, "strain_along_growth_axis_percent": 1.22, "mean_tensile_stress_in_plane_GPa": -1.3, "mean_bond_lengths_A": {"Hg–Se": 2.699, "Hg–Te": 2.783, "Zn–Se": 2.47, "Zn–Te": 2.632}, "band_gap_eV": {"HSE06": 1.252, "HSE06 with spin–orbit coupling": 1.022}, "HSE06_valleys_above_conduction_edge_eV": {"Γ": [0.0], "L": [0.94, 0.98, 0.74, 0.73], "X": [1.48, 1.5, 1.31], "Δ": [1.51, 1.51, 1.32]}, "splitting_of_top_two_valence_bands_from_its_parents_under_this_strain_eV": 0.095, "small_cells_own_highest_level_above_the_valence_edge_eV": 0.012, "structure_before_relaxing": {"cell_A": [[8.607, 0.0, 0.0], [0.0, 12.172, 0.0], [0.0, 0.0, 8.809]], "symbols": ["Hg", "Te", "Hg", "Te", "Zn", "Te", "Hg", "Te", "Zn", "Se", "Zn", "Te", "Hg", "Te", "Zn", "Te", "Zn", "Te", "Hg", "Te", "Zn", "Te", "Zn", "Se", "Zn", "Te", "Zn", "Te", "Zn", "Te", "Zn", "Te"], "positions_A": [[0.0, 0.0, 1.101], [0.0, 1.522, 3.303], [2.152, 3.043, 3.303], [2.152, 4.564, 1.101], [0.0, 0.0, 5.506], [0.0, 1.522, 7.708], [2.152, 3.043, 7.708], [2.152, 4.564, 5.506], [0.0, 6.086, 1.101], [0.0, 7.608, 3.303], [2.152, 9.129, 3.303], [2.152, 10.65, 1.101], [0.0, 6.086, 5.506], [0.0, 7.608, 7.708], [2.152, 9.129, 7.708], [2.152, 10.65, 5.506], [4.303, 0.0, 1.101], [4.303, 1.522, 3.303], [6.455, 3.043, 3.303], [6.455, 4.564, 1.101], [4.303, 0.0, 5.506], [4.303, 1.522, 7.708], [6.455, 3.043, 7.708], [6.455, 4.564, 5.506], [4.303, 6.086, 1.101], [4.303, 7.608, 3.303], [6.455, 9.129, 3.303], [6.455, 10.65, 1.101], [4.303, 6.086, 5.506], [4.303, 7.608, 7.708], [6.455, 9.129, 7.708], [6.455, 10.65, 5.506]]}, "structure_after_relaxing": {"cell_A": [[8.607, 0.0, 0.0], [0.0, 12.172, 0.0], [0.0, 0.0, 8.84]], "symbols": ["Hg", "Te", "Hg", "Te", "Zn", "Te", "Hg", "Te", "Zn", "Se", "Zn", "Te", "Hg", "Te", "Zn", "Te", "Zn", "Te", "Hg", "Te", "Zn", "Te", "Zn", "Se", "Zn", "Te", "Zn", "Te", "Zn", "Te", "Zn", "Te"], "positions_A": [[-0.02, 0.005, 1.056], [-0.028, 1.438, 3.44], [2.212, 3.05, 3.28], [2.121, 4.783, 1.118], [-0.018, -0.093, 5.548], [-0.13, 1.551, 7.587], [2.189, 3.07, 7.751], [2.264, 4.702, 5.502], [-0.039, 6.279, 1.216], [-0.025, 7.697, 3.238], [2.091, 9.023, 3.327], [2.235, 10.515, 1.121], [-0.079, 6.197, 5.502], [-0.014, 7.717, 7.849], [2.188, 9.128, 7.728], [2.132, 10.561, 5.518], [4.328, -0.085, 1.096], [4.339, 1.289, 3.321], [6.4, 3.178, 3.354], [6.472, 4.673, 0.995], [4.313, -0.119, 5.539], [4.417, 1.393, 7.733], [6.399, 3.159, 7.623], [6.351, 4.611, 5.625], [4.33, 6.178, 1.103], [4.339, 7.577, 3.342], [6.519, 9.064, 3.315], [6.371, 10.491, 1.118], [4.438, 6.117, 5.532], [4.311, 7.59, 7.712], [6.41, 9.132, 7.732], [6.468, 10.54, 5.513]]}}, "superlattice_before_relaxing": {"cell_A": [[8.607, 0.0, 0.0], [0.0, 12.172, 0.0], [0.0, 0.0, 35.262]], "symbols": ["Al", "Sb", "Al", "Sb", "Al", "Sb", "Al", "Sb", "Al", "Sb", "Al", "Sb", "Al", "Sb", "Al", "Sb", "Al", "Sb", "Al", "Sb", "Al", "Sb", "Al", "Sb", "Al", "Sb", "Al", "Sb", "Al", "Sb", "Al", "Sb", "Al", "Sb", "Al", "Sb", "Al", "Sb", "Al", "Sb", "Al", "Sb", "Al", "Sb", "Al", "Sb", "Al", "Sb", "Al", "Sb", "Al", "Sb", "Al", "Sb", "Al", "Sb", "Al", "Sb", "Al", "Sb", "Al", "Sb", "Al", "Sb", "Hg", "Te", "Hg", "Te", "Zn", "Te", "Hg", "Te", "Zn", "Se", "Zn", "Te", "Hg", "Te", "Zn", "Te", "Zn", "Te", "Hg", "Te", "Zn", "Te", "Zn", "Se", "Zn", "Te", "Zn", "Te", "Zn", "Te", "Zn", "Te", "Hg", "Te", "Hg", "Te", "Zn", "Te", "Hg", "Te", "Zn", "Se", "Zn", "Te", "Hg", "Te", "Zn", "Te", "Zn", "Te", "Hg", "Te", "Zn", "Te", "Zn", "Se", "Zn", "Te", "Zn", "Te", "Zn", "Te", "Zn", "Te"], "positions_A": [[8.607, 0.01, 1.099], [8.607, 1.511, 3.297], [2.152, 3.053, 3.297], [2.152, 4.554, 1.099], [8.607, 0.01, 5.495], [8.607, 1.511, 7.692], [2.152, 3.053, 7.692], [2.152, 4.554, 5.495], [8.607, 0.01, 9.89], [8.607, 1.511, 12.088], [2.152, 3.053, 12.088], [2.152, 4.554, 9.89], [8.607, 0.01, 14.286], [8.607, 1.511, 16.484], [2.152, 3.053, 16.484], [2.152, 4.554, 14.286], [8.607, 6.096, 1.099], [8.607, 7.597, 3.297], [2.152, 9.139, 3.297], [2.152, 10.64, 1.099], [8.607, 6.096, 5.495], [8.607, 7.597, 7.692], [2.152, 9.139, 7.692], [2.152, 10.64, 5.495], [8.607, 6.096, 9.89], [8.607, 7.597, 12.088], [2.152, 9.139, 12.088], [2.152, 10.64, 9.89], [8.607, 6.096, 14.286], [8.607, 7.597, 16.484], [2.152, 9.139, 16.484], [2.152, 10.64, 14.286], [4.303, 0.01, 1.099], [4.303, 1.511, 3.297], [6.455, 3.053, 3.297], [6.455, 4.554, 1.099], [4.303, 0.01, 5.495], [4.303, 1.511, 7.692], [6.455, 3.053, 7.692], [6.455, 4.554, 5.495], [4.303, 0.01, 9.89], [4.303, 1.511, 12.088], [6.455, 3.053, 12.088], [6.455, 4.554, 9.89], [4.303, 0.01, 14.286], [4.303, 1.511, 16.484], [6.455, 3.053, 16.484], [6.455, 4.554, 14.286], [4.303, 6.096, 1.099], [4.303, 7.597, 3.297], [6.455, 9.139, 3.297], [6.455, 10.64, 1.099], [4.303, 6.096, 5.495], [4.303, 7.597, 7.692], [6.455, 9.139, 7.692], [6.455, 10.64, 5.495], [4.303, 6.096, 9.89], [4.303, 7.597, 12.088], [6.455, 9.139, 12.088], [6.455, 10.64, 9.89], [4.303, 6.096, 14.286], [4.303, 7.597, 16.484], [6.455, 9.139, 16.484], [6.455, 10.64, 14.286], [8.587, 0.005, 18.638], [8.578, 1.438, 21.022], [2.212, 3.05, 20.863], [2.121, 4.783, 18.701], [8.589, 12.079, 23.131], [8.477, 1.551, 25.169], [2.189, 3.07, 25.333], [2.264, 4.702, 23.084], [8.568, 6.279, 18.798], [8.582, 7.697, 20.821], [2.091, 9.023, 20.909], [2.235, 10.515, 18.703], [8.528, 6.197, 23.084], [8.592, 7.717, 25.431], [2.188, 9.128, 25.31], [2.132, 10.561, 23.101], [4.328, 12.087, 18.678], [4.339, 1.289, 20.904], [6.4, 3.178, 20.937], [6.472, 4.673, 18.577], [4.313, 12.053, 23.122], [4.417, 1.393, 25.316], [6.399, 3.159, 25.206], [6.351, 4.611, 23.208], [4.33, 6.178, 18.686], [4.339, 7.577, 20.924], [6.519, 9.064, 20.898], [6.371, 10.491, 18.701], [4.438, 6.117, 23.115], [4.311, 7.59, 25.294], [6.41, 9.132, 25.314], [6.468, 10.54, 23.096], [8.587, 0.005, 27.478], [8.578, 1.438, 29.862], [2.212, 3.05, 29.702], [2.121, 4.783, 27.54], [8.589, 12.079, 31.97], [8.477, 1.551, 34.009], [2.189, 3.07, 34.173], [2.264, 4.702, 31.924], [8.568, 6.279, 27.638], [8.582, 7.697, 29.661], [2.091, 9.023, 29.749], [2.235, 10.515, 27.543], [8.528, 6.197, 31.924], [8.592, 7.717, 34.271], [2.188, 9.128, 34.15], [2.132, 10.561, 31.94], [4.328, 12.087, 27.518], [4.339, 1.289, 29.743], [6.4, 3.178, 29.776], [6.472, 4.673, 27.417], [4.313, 12.053, 31.961], [4.417, 1.393, 34.156], [6.399, 3.159, 34.046], [6.351, 4.611, 32.047], [4.33, 6.178, 27.525], [4.339, 7.577, 29.764], [6.519, 9.064, 29.738], [6.371, 10.491, 27.54], [4.438, 6.117, 31.955], [4.311, 7.59, 34.134], [6.41, 9.132, 34.154], [6.468, 10.54, 31.935]]}, "superlattice_after_relaxing": {"cell_A": [[8.607, 0.0, 0.0], [0.0, 12.172, 0.0], [0.0, 0.0, 35.262]], "symbols": ["Al", "Sb", "Al", "Sb", "Al", "Sb", "Al", "Sb", "Al", "Sb", "Al", "Sb", "Al", "Sb", "Al", "Sb", "Al", "Sb", "Al", "Sb", "Al", "Sb", "Al", "Sb", "Al", "Sb", "Al", "Sb", "Al", "Sb", "Al", "Sb", "Al", "Sb", "Al", "Sb", "Al", "Sb", "Al", "Sb", "Al", "Sb", "Al", "Sb", "Al", "Sb", "Al", "Sb", "Al", "Sb", "Al", "Sb", "Al", "Sb", "Al", "Sb", "Al", "Sb", "Al", "Sb", "Al", "Sb", "Al", "Sb", "Hg", "Te", "Hg", "Te", "Zn", "Te", "Hg", "Te", "Zn", "Se", "Zn", "Te", "Hg", "Te", "Zn", "Te", "Zn", "Te", "Hg", "Te", "Zn", "Te", "Zn", "Se", "Zn", "Te", "Zn", "Te", "Zn", "Te", "Zn", "Te", "Hg", "Te", "Hg", "Te", "Zn", "Te", "Hg", "Te", "Zn", "Se", "Zn", "Te", "Hg", "Te", "Zn", "Te", "Zn", "Te", "Hg", "Te", "Zn", "Te", "Zn", "Se", "Zn", "Te", "Zn", "Te", "Zn", "Te", "Zn", "Te"], "positions_A": [[8.582, 0.042, 1.1], [8.599, 1.604, 3.26], [2.143, 3.141, 3.368], [2.148, 4.729, 1.266], [8.605, 0.117, 5.469], [8.603, 1.622, 7.664], [2.148, 3.159, 7.726], [2.145, 4.655, 5.542], [8.602, 0.111, 9.848], [8.603, 1.611, 12.037], [2.15, 3.146, 12.072], [2.148, 4.674, 9.904], [8.606, 0.122, 14.235], [8.613, 1.709, 16.353], [2.202, 3.155, 16.427], [2.167, 4.662, 14.248], [8.545, 6.153, 1.163], [8.591, 7.712, 3.314], [2.145, 9.257, 3.261], [2.153, 10.716, 1.041], [8.6, 6.196, 5.503], [8.6, 7.704, 7.696], [2.148, 9.243, 7.685], [2.145, 10.738, 5.48], [8.6, 6.214, 9.901], [8.603, 7.707, 12.107], [2.146, 9.261, 12.106], [2.146, 10.741, 9.888], [8.608, 6.186, 14.298], [8.611, 7.668, 16.493], [2.165, 9.169, 16.446], [2.161, 10.767, 14.315], [4.314, 0.056, 1.099], [4.3, 1.613, 3.264], [6.452, 3.157, 3.264], [6.445, 4.564, 1.009], [4.292, 0.119, 5.476], [4.297, 1.615, 7.687], [6.448, 3.161, 7.681], [6.45, 4.651, 5.472], [4.3, 0.108, 9.885], [4.302, 1.609, 12.085], [6.452, 3.152, 12.078], [6.451, 4.665, 9.884], [4.304, 0.158, 14.319], [4.304, 1.557, 16.588], [6.415, 3.149, 16.471], [6.44, 4.658, 14.277], [4.352, 6.16, 1.142], [4.305, 7.715, 3.295], [6.447, 9.259, 3.333], [6.44, 10.686, 1.108], [4.297, 6.194, 5.48], [4.3, 7.701, 7.673], [6.449, 9.244, 7.702], [6.448, 10.76, 5.52], [4.302, 6.212, 9.875], [4.303, 7.727, 12.062], [6.457, 9.261, 12.106], [6.453, 10.743, 9.896], [4.303, 6.214, 14.24], [4.302, 7.636, 16.464], [6.445, 9.154, 16.418], [6.446, 10.767, 14.305], [8.614, 0.082, 18.493], [8.578, 1.295, 21.035], [2.201, 2.91, 20.79], [2.133, 4.663, 18.609], [8.586, 11.955, 23.16], [8.476, 1.421, 25.205], [2.183, 2.96, 25.294], [2.267, 4.57, 23.023], [8.607, 6.28, 18.681], [8.598, 7.576, 20.797], [2.092, 8.907, 20.928], [2.217, 10.47, 18.754], [8.541, 6.079, 23.076], [8.596, 7.594, 25.424], [2.188, 9.006, 25.307], [2.137, 10.45, 23.109], [4.319, 12.074, 18.616], [4.343, 1.169, 20.92], [6.412, 3.036, 20.986], [6.484, 4.655, 18.68], [4.32, 11.942, 23.135], [4.415, 1.278, 25.32], [6.401, 3.034, 25.227], [6.353, 4.5, 23.234], [4.313, 6.171, 18.607], [4.335, 7.463, 20.921], [6.528, 8.936, 20.868], [6.407, 10.473, 18.704], [4.433, 5.998, 23.121], [4.31, 7.467, 25.303], [6.414, 9.014, 25.305], [6.469, 10.413, 23.08], [8.586, -0.102, 27.541], [8.58, 1.335, 29.924], [2.215, 2.949, 29.724], [2.127, 4.647, 27.531], [8.598, 11.944, 32.013], [8.498, 1.412, 34.086], [2.157, 3.087, 34.399], [2.268, 4.556, 31.99], [8.576, 6.146, 27.623], [8.59, 7.569, 29.642], [2.094, 8.9, 29.727], [2.235, 10.4, 27.536], [8.555, 6.07, 31.907], [8.591, 7.66, 34.248], [2.182, 9.145, 34.236], [2.134, 10.422, 31.918], [4.329, 11.971, 27.519], [4.34, 1.179, 29.736], [6.398, 3.074, 29.787], [6.474, 4.554, 27.425], [4.318, 11.899, 31.926], [4.391, 1.364, 34.038], [6.42, 3.094, 34.102], [6.368, 4.508, 32.059], [4.329, 6.055, 27.537], [4.337, 7.443, 29.785], [6.522, 8.924, 29.726], [6.372, 10.37, 27.538], [4.433, 5.988, 31.995], [4.318, 7.567, 34.15], [6.42, 9.174, 34.272], [6.479, 10.403, 31.929]]}, "run_times": ["r²SCAN+rVV10 relaxation of a strained layer in VASP, 2 runs (4 to 32 atoms): 101 to 4,459 s each on 16 vCPUs (AMD EPYC).", "r²SCAN and HSE06 levels of a strained layer in VASP, 2 runs (4 to 32 atoms): 68 to 3,130 s each on 16 vCPUs (AMD EPYC).", "r²SCAN levels of a strained layer, without and with spin–orbit coupling, in VASP, 2 runs (4 to 32 atoms): 26 to 1,315 s each on 16 vCPUs (AMD EPYC).", "r²SCAN relaxation of the superlattice in VASP (128 atoms): 2,850 s on 60 vCPUs (AMD EPYC)."]}